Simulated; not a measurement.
{"fragment": "CCHCHCHC", "formula": "C5H3", "face": "Al₃Ti(110)", "about": "Part of a network of reactions for the thermal atomic layer deposition of Al3Ti on itself. The slab was cut from the crystal at rev-vdW-DF2's lattice (a = 3.833, c = 8.610 Å), and is 8.1 Å thick, with its lowest 57% of atoms held and Al outermost. In rev-vdW-DF2 it had the lowest surface energy of 23 endings of 9 low-index faces that aren't polar, each in its smallest cell, at chemical potentials midway between those of the film's equilibria with its two neighbouring solids. In rev-vdW-DF2's tests of this slab with Cl, CO and an adatom, a finer k-mesh than the energies' moved an energy of adsorption by up to 0.03 eV (1.9%), a wider cell (where the site was the same) by 0.007 eV (0.5%), and more held layers by 0.07 eV (4.5%), where the percentages are of those energies' mean size.", "method": "Plane-wave PAW DFT. rev-vdW-DF2 made the structures and vibrations, from starts that learned potentials proposed, and r²SCAN+rVV10, optB88-vdW and RPBE are single points on those structures. optB88-vdW is close kin to rev-vdW-DF2, so their agreement shows little, and RPBE has no dispersion, so it binds large fragments too weakly. A star marks what is adsorbed. Each fragment is alone in its cell on a clean face, where a film that grows is crowded and rough. Energies are electronic, with no zero-point energy unless they say so. The slab is Al66Ti18, with its lowest 48 atoms held, in a cell of 1.40 nm² by 25 Å, with a dipole correction. Its k-mesh is 2×2 shifted for structures and 3×3 shifted for energies, which are extrapolated from a Gaussian smearing of 0.2 eV. Each energy had a search for lower electronic states. rev-vdW-DF2's also tested for a magnet, and the other methods have spin only where it found one. Free molecules and solids were relaxed in rev-vdW-DF2 too, in cells and meshes of their own, and each method has one cutoff for them and the slab. Atoms count as bonded within 1.22 times the sum of their covalent radii plus 0.1 Å, and hollows of different stacking aren't told apart. Wavenumbers are with the slab held still, so by the reduced mass the stretch of a bond to one of its atoms is too low, by up to about half where that atom is much the lighter.", "search": "The learned potential PET-MAD relaxed 112 starts, which were made by docking it at random sites. It then tried 96 changes to the lowest. Another learned potential relaxed 144 more starts. DFT relaxed 6 of the proposed structures.", "known_errors": ["Against 9 binding energies of H, O and small molecules on Ru, Rh and Ir, derived from measurements, the mean absolute error was 0.33 eV (29% of the mean size) in rev-vdW-DF2, 0.49 (43%) in r²SCAN+rVV10, 0.33 (29%) in optB88-vdW and 0.29 (25%) in RPBE. In rev-vdW-DF2, all of them were too strong. RPBE's error is mostly that of NH₃ and two alkanes, which it binds too weakly or not at all. In rev-vdW-DF2, 7 differences between them of over 0.2 eV (0.61 on average) were 25% off, and 100% had the right sign. So rev-vdW-DF2 missed our pass mark (0.2 eV and 25%, with differences under 50% off and 85% right in sign). Trends between faces are barely tested. No measured case had a halogen, a precursor or a large ligand, or was on Mo or a compound.", "A random 75 early fragments were searched again, about three times as hard and from another seed. In rev-vdW-DF2 that found a state over 0.1 eV lower (3% of a mean formation energy) in 6 of them, by at most 0.8 eV. The larger ones among them had had about 50 to 65 starts on PET-MAD, where later ones have 112."], "first_starts_that_became_something_else_on_PET-MAD": {"cyclo[CCCHCHCH]*": 9, "cyclo[CCH(CHC)CH]*": 4, "cyclo[CCH(C)CHCH]*": 2, "[CH]1[C]2[C]3[CH][CH]123*": 1, "others": 1}, "formation_energy_eV": {"reaction": "5 CH4(g) → CCHCHCHC* + 8.5 H2(g)", "rev-vdW-DF2": 6.2, "r²SCAN+rVV10": 7.04, "optB88-vdW": 6.14, "RPBE": 7.89, "range": "1.75 eV, 26% of their mean size (0.90 eV without RPBE)", "signs": "agree"}, "in_rev-vdW-DF2": {"bonded": "C to 3 Al and 1 Ti (×2); C to 1 Al (×2)", "bonds_to_the_slab_Å": {"C1–Ti(s)": [1.99], "C1–Al(s)": [2.13, 2.17, 2.2], "C2–Al(s)": [2.32], "C6–Al(s)": [2.34], "C8–Ti(s)": [1.99], "C8–Al(s)": [2.12, 2.17, 2.19]}, "own_bonds_Å": {"C1–C2": 1.46, "C2–H3": 1.1, "C2–C4": 1.4, "C4–H5": 1.09, "C4–C6": 1.4, "C6–H7": 1.1, "C6–C8": 1.46}, "bader_charge_e": -3.92, "bader_charges_e": {"C1": -1.74, "C2": -0.26, "H3": 0.03, "C4": -0.03, "H5": 0.03, "C6": -0.25, "H7": 0.03, "C8": -1.75}, "work_function_eV": {"clean": 4.3, "with_it": 4.04}, "d_band_centre_of_the_bonded_atoms_when_clean_eV": 1.23, "largest_move_of_a_slab_atom_Å": 0.19, "wavenumbers_cm-1": "128 187 205 274 303 382 407 409 508 539 687 752 829 887 964 1053 1167 1188 1310 1390 1441 2996 2997 3073", "poses_and_their_eV_above_it_on_the_structures_mesh": [["C to 2 Al and 1 Ti (×2)", -0.08], ["C to 3 Al and 1 Ti (×2); C to 1 Al (×2)", 0.0], ["C to 3 Al and 1 Ti; C to 1 Al (×2); C to 1 Ti; C to 2 Al and 1 Ti", 0.16], ["C to 3 Al and 1 Ti; C to 1 Al; C to 2 Al and 1 Ti", 0.23], ["C to 3 Al and 1 Ti; C to 1 Al; C to 1 Ti; C to 2 Al and 1 Ti", 0.4]], "structure_Å": "C1 0.00 0.00 0.27; C2 0.23 -0.41 1.64; H3 -0.67 -0.48 2.27; C4 1.47 -0.52 2.29; H5 1.47 -0.80 3.35; C6 2.70 -0.40 1.65; H7 3.60 -0.47 2.27; C8 2.93 0.00 0.27; Ti(s) -1.23 0.06 -1.30; Al(s) 1.47 -0.04 -1.27; Al(s) 0.06 2.19 0.04; Al(s) 0.03 -2.16 0.14; Al(s) 2.91 -2.16 0.12; Ti(s) 4.16 0.05 -1.30; Al(s) 2.87 2.18 0.04"}, "run_times": ["a search for a fragment's poses with the learned potential PET-MAD (92 atoms): 1,041 s on 16 vCPUs (Intel Xeon).", "relaxations with a learned potential, and not DFT (92 atoms): 28 s on one shared H100.", "rev-vdW-DF2 relaxation of a slab, 7 runs (84 to 92 atoms): 22 to 348 s each on 16 vCPUs (AMD EPYC, Intel Xeon).", "rev-vdW-DF2 single point on a slab, with a search for lower electronic states, 4 runs (84 to 92 atoms): 16 to 1,665 s each on 16 vCPUs (AMD EPYC, Intel Xeon).", "r²SCAN+rVV10 single point on a slab, with a search for lower electronic states, 2 runs (84 to 92 atoms): 87 to 101 s each on 16 vCPUs (AMD EPYC).", "optB88-vdW single point on a slab, with a search for lower electronic states, 2 runs (84 to 92 atoms): 23 to 55 s each on 16 vCPUs (AMD EPYC, Intel Xeon).", "RPBE single point on a slab, with a search for lower electronic states, 2 runs (84 to 92 atoms): 21 to 46 s each on 16 vCPUs (AMD EPYC, Intel Xeon).", "rev-vdW-DF2 force constants of an adsorbate by finite differences in the DFT code, 2 runs (92 atoms): 269 to 412 s each on 16 vCPUs (AMD EPYC, Intel Xeon)."]}